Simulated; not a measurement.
{"formula": "HfRhIrCu", "space_group": "Pmmm", "property": "Mössbauer parameters", "of": {"nucleus": "193Ir"}, "method": {"name": "r²SCAN", "program": "dft", "known_error": "These runs use's own PAW data, which differ from the ground state's."}, "notes": ["Spin–orbit coupling is left out, which can move the gradients at and beside Hf and Ir. In our tests it moved some heavy elements' by next to nothing, and Bi's in Bi₂Se₃ by over half."], "structure": {"cell": {"a": 3.684, "b": 3.98, "c": 4.014}, "sites": [["Hf", "1a", 0, 0, 0], ["Rh", "1f", 0.5, 0.5, 0], ["Ir", "1d", 0.5, 0, 0.5], ["Cu", "1g", 0, 0.5, 0.5]], "relaxed_in": "r²SCAN", "starting_structure": "a calculated one from the Alexandria database"}, "values": {"sites": {"Ir": {"isomer_shift_mm_per_s": 0.62, "quadrupole_splitting_mm_per_s": -2.15, "Vzz_1e21_V_per_m2": -12.8, "asymmetry": 0.73, "Vzz_axis": "along b"}}}, "ground_state": {"method": "r²SCAN", "program": "dft", "energy_above_hull_meV_per_atom": 25, "magnetic_order": "none"}, "notes_on_the_results": {"notes": ["The parameters are for atoms at rest. Velocities are for the γ ray of 73 keV. The splitting has the sign of eQVzz, for the ground level's tabulated quadrupole moment Q of +751 mb (Stone, IAEA, INDC(NDS)-0833, 2021).", "By Löwdin's projections in the DFT code, Ir's d orbitals hold 8.12 electrons, and dxy + dx²−y² − (dxz + dyz)/2 − dz² is +0.01, with z along the axis of Vzz. These counts move charge from anions to cations, so they compare only between sites with like neighbours, and to about 0.03 electron. A positive imbalance makes Vzz more positive, but uneven p orbitals, which aren't counted, often outweigh it.", "The isomer shift is against Ir metal, from the density at the nucleus by a straight line that is fitted to the measured shifts of 7 sites. So few sites make the known error itself unsure, and five of them are complex ions, which we calculated in salts of our own choice."]}, "run_times": {"this_property": ["r²SCAN single point with electric field gradients (4 atoms, 16,720 k-points): 62 s on 16 vCPUs (Intel Xeon).", "r²SCAN single point with electric field gradients on a coarser k-mesh as a check (4 atoms, 6,720 k-points): 2.5 min on 4 vCPUs (Intel Xeon).", "r²SCAN single point (4 atoms, 3,432 k-points): 46 s on 4 vCPUs (AMD EPYC).", "Together these used 29 vCPU-minutes."]}}